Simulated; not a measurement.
{"formula": "Rb2TlSbO4", "space_group": "I-4", "property": "effective masses", "method": {"name": "r²SCAN without spin–orbit coupling or phonons, as the bare bands' conductivity masses, averaged over each edge's carriers at 300 K", "program": "The DFT code and BoltzTraP2 26.3.1", "known_error": "We have no test on bands as narrow as its holes', whose masses depend strongly on the functional, and whose real carriers often hop as small polarons, while in our tests the electrons' masses of 12 semiconductors were 8% off HSE06's."}, "notes": ["A carrier's mass is the harmonic mean over directions.", "The distance to the next band is the least at one k-point, among the states within 0.1 eV of the edge.", "A density-of-states mass gives the effective density of states at 300 K, and can lie under the conductivity mass where a band isn't parabolic.", "Spin–orbit coupling on its heavy atoms can change the masses markedly.", "Coordinates of k are in the reciprocal axes of the conventional cell.", "The remaining notes are on the crystal's structure and ground state.", "The gap in r²SCAN is typically 20 to 30% too narrow, by our tests.", "With spin–orbit coupling a gap in r²SCAN is usually too narrow, so it needn't be nearer the real one than the gap without."], "values": {"electron_mass_mₑ": 2.2, "electron_masses_by_direction_mₑ": {"in the ab plane": 6.7, "along c": 0.97}, "electron_density_of_states_mass_mₑ": 5.0, "effective_density_of_conduction_states_at_300_K_per_cm3": 2.8e+20, "conduction_bottom_at": "near k = (0, 0, 0.54)", "distance_to_the_next_conduction_band_eV": 0.59, "hole_mass_mₑ": 4.3, "hole_masses_by_direction_mₑ": {"in the ab plane": 4.6, "along c": 3.8}, "hole_density_of_states_mass_mₑ": 3.5, "effective_density_of_valence_states_at_300_K_per_cm3": 1.7e+20, "valence_top_at": "zone-boundary point k = (0, 0, 1)", "distance_to_the_next_valence_band_eV": 1.14}, "structure": {"cell": {"a": 6.805, "c": 7.738}, "sites": [["Rb", "2a", 0, 0, 0], ["Rb", "2c", 0, 0.5, 0.25], ["Tl", "2b", 0, 0, 0.5], ["Sb", "2d", 0, 0.5, 0.75], ["O", "8g", 0.1545, 0.3312, 0.6113]], "relaxed_in": "r²SCAN", "starting_structure": "a calculated one from the Alexandria database"}, "ground_state": {"method": "r²SCAN", "program": "dft", "energy_above_hull_meV_per_atom": 79, "magnetic_order": "none"}, "run_times": {"this_property": ["r²SCAN single point with band energies (8 atoms, 4×4×4 k-mesh, bands at 46 k-points): 15 s on 4 vCPUs (Intel Xeon).", "r²SCAN single point with band energies, 4 runs (8 atoms, 4×4×4 k-mesh): from 10 s (bands at 256 k-points) to 19 s (bands at 320 k-points) on 16 vCPUs (Intel Xeon), summing to 57 s.", "BoltzTraP2, band interpolation and Boltzmann transport (8 atoms, 2 bands, 549 irreducible k-points): 4 s on 4 vCPUs (AMD EPYC).", "Together these used 16 vCPU-minutes."]}}